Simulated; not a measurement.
{"formula": "HfZrPd2Cu2Ga2", "space_group": "P-4m2", "property": "relaxed structure and formation energy", "method": {"name": "r²SCAN", "program": "dft", "known_error": "On alloys and other crystals with few anions or none in our tests, it missed measured formation enthalpies by 0.05 eV per atom and volumes by 1.5% on average. Its competing phases and elements may have used any of our builds. Put on one zero, their energies agreed within 0.13 meV per atom in nine of ten, but about one magnetic run in fifty ended in another state."}, "notes": ["A learned potential took the relaxation's first steps, and DFT finished it. No distortion of lower symmetry was looked for, except any that an order of spins or orbitals brings, so the crystal may be unstable against one.", "The values with spin–orbit coupling rest on a further run, with no atom moved. All the others leave it out.", "The hull is built from a list of measured and predicted phases of these elements, in the same method. Most of those were relaxed by a learned potential and then loosely by DFT, which in a few left the potential's cell as it was.", "In our tests the cohesive energies of 22 transition metals missed by 0.4 eV per atom on average, and a compound carries its elements' errors in proportion.", "The states at the Fermi level are averaged over about 0.1 eV.", "A label such as Ga1 counts that element's sites, in the structure's order.", "Our list of phases has no other structure of this formula, so none was compared."], "structure": {"cell": {"a": 4.429, "c": 6.344}, "sites": [["Hf", "1a", 0, 0, 0], ["Zr", "1c", 0.5, 0.5, 0.5], ["Pd", "2g", 0, 0.5, 0.2457], ["Cu", "2g", 0, 0.5, 0.7547], ["Ga", "1b", 0.5, 0.5, 0], ["Ga", "1d", 0, 0, 0.5]], "relaxed_in": "r²SCAN", "before_relaxation": {"source": "a calculated one from the Open Quantum Materials Database", "space_group": "P-4m2", "cell": {"a": 4.478, "c": 6.359}, "sites": [["Hf", "1a", 0, 0, 0], ["Zr", "1c", 0.5, 0.5, 0.5], ["Pd", "2g", 0, 0.5, 0.2441], ["Cu", "2g", 0, 0.5, 0.7536], ["Ga", "1b", 0.5, 0.5, 0], ["Ga", "1d", 0, 0, 0.5]]}}, "values": {"formation_energy_eV_per_atom": -0.533, "energy_above_hull_meV_per_atom": 65, "cohesive_energy_eV_per_atom": 4.75, "band_gap_eV": 0.0, "states_at_fermi_level_per_eV_per_atom": 0.33, "unenhanced_sommerfeld_coefficient_mJ_per_K2_per_mol_of_atoms": 0.79, "density_g_per_cm3": 10.0, "volume_Å3_per_atom": 15.56, "magnetic_order": "none", "formation_energy_with_spin_orbit_eV_per_atom": -0.532, "band_gap_with_spin_orbit_eV": 0.0, "states_at_fermi_level_with_spin_orbit_per_eV_per_atom": 0.33, "dimensions_of_bonding": 3, "is_polar": false, "nearest_neighbours_Å": {"Cu–Ga": 2.71, "Hf–Cu": 2.71, "Hf–Pd": 2.71, "Pd–Ga": 2.71, "Zr–Pd": 2.74}, "neighbours": {"Hf": "4 Cu at 2.71 Å, 4 Pd at 2.71 Å and 6 Ga (4 at 3.13 and 2 at 3.17 Å)", "Zr": "4 Pd at 2.74 Å, 4 Cu at 2.74 Å and 6 Ga (4 at 3.13 and 2 at 3.17 Å)", "Pd": "2 Hf at 2.71 Å, 4 Ga (2 at 2.71 and 2 at 2.74 Å), 2 Zr at 2.74 Å and 5 Cu (1 at 3.11 and 4 at 3.13 Å)", "Cu": "2 Hf at 2.71 Å, 4 Ga (2 at 2.71 and 2 at 2.74 Å), 2 Zr at 2.74 Å and 5 Pd (1 at 3.11 and 4 at 3.13 Å)", "Ga1": "4 Cu at 2.71 Å, 4 Pd at 2.71 Å, 4 Hf at 3.13 Å and 2 Zr at 3.17 Å", "Ga2": "4 Pd at 2.74 Å, 4 Cu at 2.74 Å, 4 Zr at 3.13 Å and 2 Hf at 3.17 Å"}, "lowest_mixture_of_other_formulas": [{"formula": "HfPdCu4", "space_group": "F-43m", "share_of_atoms": 0.3, "formation_energy_eV_per_atom": -0.333, "structure_is_from": "OQMD"}, {"formula": "ZrPdGa", "space_group": "P2_1/m", "share_of_atoms": 0.263, "formation_energy_eV_per_atom": -0.814, "structure_is_by_analogy": true}, {"formula": "HfPdGa", "space_group": "P-62c", "share_of_atoms": 0.225, "formation_energy_eV_per_atom": -0.749, "structure_is_from": "the Materials Project"}, {"formula": "Zr3Cu4Ga4", "space_group": "Immm", "share_of_atoms": 0.138, "formation_energy_eV_per_atom": -0.483, "structure_is_from": "Alexandria"}, {"formula": "PdGa", "space_group": "P2_13", "share_of_atoms": 0.075, "formation_energy_eV_per_atom": -0.656, "structure_is_from": "the Materials Project"}], "energy_above_that_mixture_meV_per_atom": 65}, "notes_on_the_results": {"notes": ["The formation energy is relative to hcp Hf, ω-Zr (lower in r²SCAN than its usual form), fcc Pd (ferromagnetic in r²SCAN, unlike the real metal; the moments lower that metal by about 10 meV per Pd atom), fcc Cu and α-Ga.", "No lower state came from starting with parallel or opposed spins."]}, "run_times": {"relaxation_and_ground_state": ["The learned potential PET-MAD, first guess at the structure, which DFT may not use (8 atoms): 13 s on 4 vCPUs (AMD EPYC).", "r²SCAN single point, 9 runs: from 11 s (8 atoms, 72 k-points, spin-polarised) to 37 s (16 atoms, 128 k-points, spin-polarised, light settings) on 4 vCPUs (AMD EPYC), summing to 3.4 min.", "r²SCAN single point (16 atoms, 128 k-points, spin-polarised, light settings): 18 s on 16 vCPUs (AMD EPYC).", "r²SCAN relaxation (8 atoms, 294 k-points, 5 steps): 22 s on 4 vCPUs (AMD EPYC).", "r²SCAN single point with band energies (8 atoms, 384 k-points, bands at 186 k-points): 34 s on 4 vCPUs (AMD EPYC).", "r²SCAN single point with density of states (8 atoms, 245 k-points, 1,960-point k-mesh for the density of states): 33 s on 4 vCPUs (AMD EPYC).", "r²SCAN+SOC single point with density of states (8 atoms, 245 k-points, 1,960-point k-mesh for the density of states): 32 s on 16 vCPUs (AMD EPYC).", "Together these used 34 vCPU-minutes."]}}